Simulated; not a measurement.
{"formula": "Mn3NiN", "space_group": "Pm-3m", "property": "phonon spectrum", "method": {"name": "harmonic phonons by finite displacements in r²SCAN", "program": "Our DFT code for the forces and phonopy 4.13 for the interpolation, with our own scripts for the force constants and sums", "known_error": "In our tests of r²SCAN, 11 of 136 crystals with a measured structure had an imaginary mode, and in 7 crystals whose lowest mode was at 20i to 73i cm⁻¹, VASP's lay within 9 cm⁻¹ of it."}, "notes": ["The force constants are from frozen waves at 6 distinct wavevectors, on a superlattice that is at least 7 Å across.", "Its magnetic state has less symmetry than its space group, as has any distortion that comes with it, which can split modes, and where it makes two kinds of one named point, the softer is listed.", "The electrons are smeared by 0.15 eV, which weakens any anomaly that comes from the Fermi surface.", "The zone's boundary is listed only where a wave doubles the cell.", "The k-points can move a metal's low modes far: in our tests a denser mesh raised one by half in one metal, and made a large imaginary one real in another.", "The dispersion's lines are in the reciprocal axes of the conventional cell, and run from Γ up to the wave that doubles the primitive cell. A point with * is interpolated, which is least sure for the lowest branches, and can make a real mode imaginary. On a superlattice under 10 Å across, a low mode with * can be off by half or more, as one was in our test of HfVGe. The moments make some equivalent directions unlike. Each line is only one of those, and its indices don't say which.", "A negative frequency is an imaginary one.", "The remaining notes are on the crystal's structure and ground state.", "r²SCAN can give a metal moments that are too large, or that the real one lacks, and can choose the wrong order.", "r²SCAN's large moments on Mn made several metals' volumes over 5% too large in our tests."], "caution": "Some of these results are doubtful; see the notes after them.", "values": {"has_imaginary_modes": true, "most_imaginary_frequency_cm-1": -45, "most_imaginary_at": "R", "highest_frequency_cm-1": 668, "optical_frequencies_at_gamma_cm-1": [137, 137, 160, 160, 162, 168, 256, 256, 262, 627, 627, 668], "frequencies_at_zone_boundary_cm-1": {"R": [-45, -10, -10, 137, 137, 140, 190, 224, 224, 305, 323, 434, 566, 566, 600], "M": [-18, 128, 128, 144, 152, 152, 176, 176, 196, 197, 321, 389, 575, 575, 645], "X": [102, 102, 128, 140, 140, 164, 164, 166, 169, 215, 215, 352, 621, 621, 623]}, "dispersion_cm-1": {"(ζ, 0, 0)": {"ζ = 0": [0, 0, 0, 137, 137, 160, 160, 162, 168, 256, 256, 262, 627, 627, 668], "ζ = 1/8*": [34, 36, 66, 136, 139, 156, 160, 163, 169, 254, 258, 266, 622, 626, 666], "ζ = 1/4*": [65, 70, 104, 132, 145, 150, 159, 161, 171, 248, 250, 299, 609, 626, 662], "ζ = 3/8*": [92, 99, 117, 125, 139, 151, 158, 159, 174, 240, 242, 339, 593, 626, 658], "ζ = 1/2": [110, 114, 117, 117, 135, 146, 159, 160, 175, 236, 239, 358, 585, 625, 656]}, "(ζ, ζ, 0)": {"ζ = 0": [0, 0, 0, 137, 137, 160, 160, 162, 168, 256, 256, 262, 627, 627, 668], "ζ = 1/8*": [50, 62, 81, 137, 140, 151, 160, 167, 167, 255, 261, 268, 621, 622, 665], "ζ = 1/4*": [79, 97, 121, 138, 145, 148, 161, 166, 178, 238, 278, 310, 606, 608, 657], "ζ = 3/8*": [46, 126, 128, 141, 152, 152, 160, 173, 192, 215, 306, 364, 585, 587, 649], "ζ = 1/2": [-18, 128, 128, 144, 152, 152, 176, 176, 196, 197, 321, 389, 575, 575, 645]}, "(ζ, ζ, ζ)": {"ζ = 0": [0, 0, 0, 137, 137, 160, 160, 162, 168, 256, 256, 262, 627, 627, 668], "ζ = 1/8*": [67, 69, 96, 134, 143, 151, 158, 166, 173, 256, 258, 274, 620, 621, 660], "ζ = 1/4*": [84, 98, 109, 127, 137, 146, 173, 192, 196, 265, 271, 327, 601, 604, 641], "ζ = 3/8*": [37, 61, 63, 134, 136, 141, 186, 217, 218, 291, 305, 399, 577, 580, 616], "ζ = 1/2": [-45, -10, -10, 137, 137, 140, 190, 224, 224, 305, 323, 434, 566, 566, 600]}}, "density_of_states": {"bin_width_cm-1": 40, "percent_of_modes": [1, 5, 12, 25, 13, 8, 7, 4, 3, 3, 0, 0, 0, 0, 6, 10, 3], "percent_imaginary": 0.2}, "mean_frequency_cm-1": null, "zero_point_energy_meV_per_atom": null, "vibrational_entropy_J_per_K_mol_atoms": null, "isochoric_heat_capacity_J_per_K_mol_atoms": null}, "structure": {"cell": {"a": 3.88}, "sites": [["Mn", "3c", 0, 0.5, 0.5], ["Ni", "1a", 0, 0, 0], ["N", "1b", 0.5, 0.5, 0.5]], "relaxed_in": "r²SCAN", "starting_structure": "a measured one from the Crystallography Open Database"}, "ground_state": {"method": "r²SCAN", "program": "our DFT code", "energy_above_hull_meV_per_atom": 53, "magnetic_order": "antiferromagnetic"}, "notes_on_the_results": {"notes": ["The imaginary modes weren't calculated again with more k-points, although too few can make one where the bands are steep.", "There are imaginary modes at 2 of the 6 wavevectors that were calculated. The lowest calculated mode is 45i cm⁻¹ at R. It has 100% of its kinetic energy on Mn. Mn moves furthest. So in r²SCAN the crystal would distort at 0 K, but that functional can invent such a mode in a magnetic metal. In our test it gave a stable ferromagnet (hcp Co) a mode of about 250i cm⁻¹ in two codes, where PBEsol has a real one at 266 cm⁻¹.", "The sums over the modes don't count as values, since they need every mode to be real. With every imaginary mode, which is 0.2% of all, taken as a real one of the same size, the sums over the zone give a mean frequency of 263 cm⁻¹, a zero-point energy of 49.0 meV per atom, and at 298 K an entropy of 27.2 and a heat capacity of 21.1 J/(K·mol of atoms). The lowest gap in the spectrum runs from 434 to 566 cm⁻¹.", "The forces are those of its calculated antiferromagnetic order at 0 K.", "The remaining notes are on the crystal's structure and ground state.", "In its magnetic order, a distortion strains the crystal by up to 0.8% and shifts atoms by up to 0.06 Å, which is averaged out in the structure that is given."]}, "run_times": {"this_property": ["Our DFT code, r²SCAN single point, 27 runs (spin-polarised): from 24 s (10 atoms, 800 k-points) to 2.6 min (20 atoms, 400 k-points) on 16 vCPUs, summing to 37 min.", "phonopy, phonon spectrum and thermal properties from given force constants (5 atoms): 3 s on 4 vCPUs (Intel Xeon).", "phonopy, phonon density of states from given force constants (5 atoms): 3 s on 4 vCPUs (Intel Xeon).", "phonopy, phonon dispersion from given force constants (5 atoms): 4 s on 4 vCPUs (Intel Xeon).", "Together these used 9.8 vCPU-hours."]}}